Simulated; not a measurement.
{"formula": "Na4Ga3Si3O12Br", "space_group": "P-43n", "property": "relaxed structure and formation energy", "method": {"name": "r²SCAN", "program": "dft", "known_error": "On oxides and halides in our tests, it missed measured formation enthalpies by 0.07 eV per atom and volumes by 1% on average. Its competing phases and elements may have used any of our builds. Put on one zero, their energies agreed within 0.13 meV per atom in nine of ten, but about one magnetic run in fifty ended in another state."}, "notes": ["A learned potential took the relaxation's first steps, and DFT finished it. No distortion of lower symmetry was looked for, except any that an order of spins or orbitals brings, so the crystal may be unstable against one.", "The hull is built from a list of measured and predicted phases of these elements, in the same method. Most of those were relaxed by a learned potential and then loosely by DFT, which in a few left the potential's cell as it was.", "Our list of phases has no other structure of this formula, so none was compared.", "The gap in r²SCAN is typically 20 to 30% too narrow, by our tests."], "values": {"formation_energy_eV_per_atom": -2.475, "energy_above_hull_meV_per_atom": 0, "cohesive_energy_eV_per_atom": 5.18, "band_gap_eV": 4.81, "gap_is_direct": true, "least_direct_gap_eV": 4.81, "density_g_per_cm3": 2.99, "volume_Å3_per_atom": 15.85, "magnetic_order": "none", "dimensions_of_bonding": 3, "is_polar": false, "nearest_neighbours_Å": {"Si–O": 1.63, "Ga–O": 1.82, "Na–O": 2.3, "Na–Br": 2.82}, "neighbours": {"Na": "3 O at 2.30 Å and 1 Br at 2.82 Å [NaO₃Br tetrahedron, angles 105 to 113°]", "Ga": "4 O at 1.82 Å [GaO₄ tetrahedron]", "Si": "4 O at 1.63 Å [SiO₄ tetrahedron, angles 107 to 114°]", "O": "1 Si at 1.63 Å, 1 Ga at 1.82 Å (Si–O–Ga 134°) and 1 Na at 2.30 Å", "Br": "4 Na at 2.82 Å"}, "shortest_distances_of_other_pairs_Å": {"Ga–Si": 3.18, "Na–Ga": 3.36, "Na–Si": 3.36}, "lowest_mixture_of_other_formulas": [{"formula": "NaGaSiO4", "space_group": "P6_3", "share_of_atoms": 0.913, "formation_energy_eV_per_atom": -2.524, "structure_is_from": "the Materials Project"}, {"formula": "NaBr", "space_group": "Fm-3m", "share_of_atoms": 0.087, "formation_energy_eV_per_atom": -1.807, "structure_is_from": "the Materials Project"}], "energy_above_that_mixture_meV_per_atom": -13}, "structure": {"cell": {"a": 9.001}, "sites": [["Na", "8e", 0.181, 0.181, 0.181], ["Ga", "6c", 0.25, 0.5, 0], ["Si", "6d", 0.25, 0, 0.5], ["O", "24i", 0.0696, 0.365, 0.6518], ["Br", "2a", 0, 0, 0]], "relaxed_in": "r²SCAN", "before_relaxation": {"source": "a calculated one from the Materials Project", "space_group": "P-43n", "cell": {"a": 9.108}, "sites": [["Na", "8e", 0.1809, 0.1809, 0.1809], ["Ga", "6c", 0.25, 0.5, 0], ["Si", "6d", 0.25, 0, 0.5], ["O", "24i", 0.0687, 0.3645, 0.6524], ["Br", "2a", 0, 0, 0]]}}, "notes_on_the_results": {"notes": ["Through its 3 O and 1 Br, Na shares corners with 3 Na (Na–Br–Na 109°), 3 Ga and 3 Si. Through its 4 O, Ga shares corners with 4 Na and 4 Si. Through its 4 O, Si shares corners with 4 Na and 4 Ga.", "The formation energy is relative to bcc Na, α-Ga, diamond Si, O₂ molecules and solid Br₂.", "The relaxed crystal is itself among the listed phases, one from the Materials Project, and the Materials Project or the COD lists a sample in its space group.", "No moments survive from a start with parallel spins.", "The band gap is direct, at Γ."]}, "run_times": {"relaxation_and_ground_state": ["The learned potential PET-MAD, first guess at the structure, which DFT may not use (46 atoms): 22 s on 4 vCPUs (AMD EPYC).", "r²SCAN single point, 2 runs (46 atoms): 13 s (3×3×3 k-mesh, spin-polarised) and 16 s (54 k-points) on 16 vCPUs (AMD EPYC).", "r²SCAN relaxation (46 atoms, 3×3×3 k-mesh, 4 steps): 14 s on 16 vCPUs (AMD EPYC).", "r²SCAN single point with band energies, 2 runs (46 atoms, 3×3×3 k-mesh): 13 s (bands at 3 k-points) and 29 s (bands at 26 k-points) on 16 vCPUs (AMD EPYC).", "Together these used 24 vCPU-minutes."]}}